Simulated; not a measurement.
{"formula": "La3AgSnS7", "space_group": "P6_3", "property": "Raman spectrum", "method": {"name": "harmonic modes at Γ, from force constants, Born charges and Raman tensors by perturbation theory in r²SCAN, with Placzek's formula for a powder's areas at 532 nm and 300 K, off resonance", "program": "The DFT code, with our own scripts for the modes, their symmetries and their areas", "known_error": "In our tests on 40 insulators, half of 110 measured Raman lines were met within 1.4%, and nine in ten within 7%; the line of largest area was the one that is measured strongest in 8 of 10 crystals (whose spectra we took from memory), and no efficiency was set against a measured one."}, "notes": ["Strongest means of largest area. Widths aren't calculated, and a narrow line may stand taller.", "Only a few kinds of bond are examined in naming a mode's motion, so it may also stretch others.", "The values leave out spin–orbit coupling.", "The remaining notes are on the crystal's structure and ground state.", "r²SCAN puts Cu's and Ag's filled d levels too high, so such a compound's gap is typically 0.6 to 1.1 eV too narrow, and can close."], "caution": "Some of these results are doubtful; see the notes after them.", "structure": {"cell": {"a": 10.486, "c": 6.049}, "sites": [["Ag", "2a", 0, 0, 0], ["La", "6c", 0.1311, 0.359, 0.0654], ["Sn", "2b", "1/3", "2/3", 0.6435], ["S", "2b", "1/3", "2/3", 0.2541], ["S", "6c", 0.0953, 0.5788, 0.8108], ["S", "6c", 0.1003, 0.2664, 0.5392]], "relaxed_in": "r²SCAN", "starting_structure": "a calculated one from the Materials Project"}, "values": {"lines_allowed_by_symmetry": 34, "strongest_line_cm-1": 340, "strongest_line_percent_of_area": 41, "strongest_line_efficiency_1e-9_per_cm_per_sr": 1900, "total_efficiency_1e-9_per_cm_per_sr": 4600, "lines": [{"frequency_cm-1": 33, "symmetry": "A", "area_percent_of_strongest": null, "kinetic_energy_and_motion": "Ag 82%"}, {"frequency_cm-1": 51, "symmetry": "A", "area_percent_of_strongest": 1, "kinetic_energy_and_motion": "La 82%"}, {"frequency_cm-1": 70, "symmetry": "E2", "area_percent_of_strongest": 3, "kinetic_energy_and_motion": "Sn 45%, La 24%, S 19%"}, {"frequency_cm-1": 71, "symmetry": "E1", "area_percent_of_strongest": "<1", "kinetic_energy_and_motion": "La 57%, Sn 22%"}, {"frequency_cm-1": 78, "symmetry": "E2", "area_percent_of_strongest": "<1", "kinetic_energy_and_motion": "La 53%, Ag 24%"}, {"frequency_cm-1": 83, "symmetry": "E1", "area_percent_of_strongest": "<1", "kinetic_energy_and_motion": "La 45%, Ag 27%"}, {"frequency_cm-1": 89, "symmetry": "E2", "area_percent_of_strongest": "<1", "kinetic_energy_and_motion": "La 50%, Ag 33%"}, {"frequency_cm-1": 93, "symmetry": "E1", "area_percent_of_strongest": "<1", "kinetic_energy_and_motion": "La 51%, Sn 22%"}, {"frequency_cm-1": 94, "symmetry": "E2", "area_percent_of_strongest": "<1", "kinetic_energy_and_motion": "La 79%"}, {"frequency_cm-1": 110, "symmetry": "A", "area_percent_of_strongest": 6, "kinetic_energy_and_motion": "Sn 45%, S 31%, La 24%"}, {"frequency_cm-1": 113, "symmetry": "E2", "area_percent_of_strongest": 1, "kinetic_energy_and_motion": "La 71%"}, {"frequency_cm-1": 118, "symmetry": "E1", "area_percent_of_strongest": 7, "kinetic_energy_and_motion": "La 62%, Ag 19%, S 17%"}, {"frequency_cm-1": 141, "symmetry": "A", "area_percent_of_strongest": 2, "kinetic_energy_and_motion": "S 51%, La 47%"}, {"frequency_cm-1": 153, "symmetry": "E1", "area_percent_of_strongest": 19, "kinetic_energy_and_motion": "S 86%"}, {"frequency_cm-1": 159, "symmetry": "A", "area_percent_of_strongest": 7, "kinetic_energy_and_motion": "La 68%, S 30%"}, {"frequency_cm-1": 170, "symmetry": "E2", "area_percent_of_strongest": "<1", "kinetic_energy_and_motion": "S 93%"}, {"frequency_cm-1": 179, "symmetry": "E1", "area_percent_of_strongest": 19, "kinetic_energy_and_motion": "S 93%"}, {"frequency_cm-1": 180, "symmetry": "A", "area_percent_of_strongest": 2, "kinetic_energy_and_motion": "S 84%"}, {"frequency_cm-1": 183, "symmetry": "E2", "area_percent_of_strongest": 3, "kinetic_energy_and_motion": "S 93%"}, {"frequency_cm-1": 184, "symmetry": "E1", "area_percent_of_strongest": 8, "kinetic_energy_and_motion": "S 87%"}, {"frequency_cm-1": 190, "symmetry": "E2", "area_percent_of_strongest": 1, "kinetic_energy_and_motion": "S 95%"}, {"frequency_cm-1": 193, "symmetry": "A", "area_percent_of_strongest": 5, "kinetic_energy_and_motion": "S 89%"}, {"frequency_cm-1": 201, "symmetry": "E1", "area_percent_of_strongest": 6, "kinetic_energy_and_motion": "S 91%"}, {"frequency_cm-1": 216, "symmetry": "E2", "area_percent_of_strongest": 3, "kinetic_energy_and_motion": "S 95%"}, {"frequency_cm-1": 222, "symmetry": "A", "area_percent_of_strongest": 4, "kinetic_energy_and_motion": "S 93%"}, {"frequency_cm-1": 238, "symmetry": "E2", "area_percent_of_strongest": 2, "kinetic_energy_and_motion": "S 92%"}, {"frequency_cm-1": 264, "symmetry": "E1", "area_percent_of_strongest": 3, "kinetic_energy_and_motion": "S 94%"}, {"frequency_cm-1": 278, "symmetry": "A", "area_percent_of_strongest": 4, "kinetic_energy_and_motion": "S 98%; stretches Ag–S"}, {"frequency_cm-1": 283, "symmetry": "E1", "area_percent_of_strongest": 1, "kinetic_energy_and_motion": "S 86%; stretches Ag–S"}, {"frequency_cm-1": 284, "symmetry": "E2", "area_percent_of_strongest": 7, "kinetic_energy_and_motion": "S 87%; stretches Ag–S"}, {"frequency_cm-1": 339, "symmetry": "E1", "area_percent_of_strongest": 13, "kinetic_energy_and_motion": "S 82%, Sn 18%; stretches Sn–S"}, {"frequency_cm-1": 340, "symmetry": "A", "area_percent_of_strongest": 100, "kinetic_energy_and_motion": "S 99%; stretches Sn–S"}, {"frequency_cm-1": 350, "symmetry": "E2", "area_percent_of_strongest": 6, "kinetic_energy_and_motion": "S 80%, Sn 19%; stretches Sn–S"}, {"frequency_cm-1": 390, "symmetry": "A", "area_percent_of_strongest": 11, "kinetic_energy_and_motion": "S 82%, Sn 18%; stretches Sn–S"}], "optical_modes_by_where_symmetry_allows_them": {"Raman": "12E2", "Raman and infrared": "11A + 11E1", "neither Raman nor infrared": "12B"}, "mean_electronic_permittivity": 6.81}, "ground_state": {"method": "r²SCAN", "program": "dft", "energy_above_hull_meV_per_atom": 0, "magnetic_order": "none"}, "notes_on_the_results": {"notes": ["Its lines under 50 cm⁻¹ aren't counted among the strongest, in the shares or in the efficiencies. They lie close to the laser's own line, and their areas go nearly as the inverse square of an unsure frequency. As calculated, and in percent of the strongest line above 50 cm⁻¹, the area is 3 at 33 cm⁻¹.", "In the vibration at 340 cm⁻¹, with the largest move of an atom taken as 0.1 Å, the first-order changes of length include +0.06 to +0.10 Å for Sn–S (2.36 to 2.41 Å long, and changing most at 2.41) and −0.06 to +0.01 Å for La–S (2.94 to 3.30 Å long, and changing most at 3.13).", "For the three strongest lines above 50 cm⁻¹, the sites with at least 15% of the kinetic energy are: S2 (85%) in the A line at 340 cm⁻¹; S1 (74%) in the E1 line at 179 cm⁻¹; S3 (78%) in the E1 line at 153 cm⁻¹. An element's sites are numbered in the structure's order.", "With a least direct gap of only 2.42 eV in r²SCAN, the Raman strengths are rough, and in our test a gap of 1.2 eV gave ZnO the wrong strongest line. They grow fast as a gap narrows, so any error in the gap shows in them, and a laser of 2.33 eV that is near the real gap, or above it, gives other strengths, by resonance.", "Polar modes are given at their transverse frequencies, with only the Raman area that is scattered within about 15 cm⁻¹ of those. Their longitudinal and oblique waves scatter at other frequencies, up to 400 cm⁻¹, and are left out of the lines, the total and the shares.", "A separate calculation of its harmonic spectrum, by frozen waves, found no imaginary mode at its own wavevectors."]}, "run_times": {"this_property": ["r²SCAN DFPT Γ-point phonons, permittivity and Born charges with their ground state (24 atoms, 45 k-points, further k-points of its own for the field's response): 3.5 min on 16 vCPUs (AMD EPYC).", "r²SCAN DFPT Raman tensors and χ⁽²⁾ with their ground state (24 atoms, 36 k-points, further k-points of its own for the field's response): 6.0 min on 16 vCPUs (AMD EPYC).", "Together these used 2.5 vCPU-hours."]}}